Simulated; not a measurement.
{"formula": "Ag7NbS6", "space_group": "Pc", "property": "surface energy and band edges", "of": {"face": "(1 0 -2)", "terminations": ["half a plane of Ag, with Ag at 1.37 Å and S at 1.51 Å beneath it as cut", "half a plane of Ag, with S at 0.59 Å beneath it as cut"]}, "method": {"name": "r²SCAN on a slab", "program": "dft"}, "notes": ["The cut leaves half of one plane on each side, and a face that ends in a whole plane can have very different values.", "The slab's two sides differ, so its energy and stress are their means, and any pair of numbers is in the order of the terminations.", "The slab is bare and stoichiometric. A learned potential (PET-OMat) chose its cut.", "The remaining notes are on the crystal's structure and ground state.", "r²SCAN puts Cu's and Ag's filled d levels too high, so such a compound's gap is typically 0.6 to 1.1 eV too narrow, and can close."], "caution": "Some of these results are doubtful; see the notes after them.", "values": {"mean_surface_energy_J_per_m2": null, "ionisation_energy_eV": null, "electron_affinity_eV": null}, "structure": {"cell": {"a": 7.598, "b": 7.315, "c": 13.208, "beta": 125.82}, "sites": [["Ag", "2a", 0, 0.0079, 0], ["Ag", "2a", 0.1468, 0.417, 0.7854], ["Ag", "2a", 0.3162, 0.4511, 0.6336], ["Ag", "2a", 0.4024, 0.16, 0.2181], ["Ag", "2a", 0.416, 0.0613, 0.9904], ["Ag", "2a", 0.6742, 0.1464, 0.7293], ["Ag", "2a", 0.7911, 0.3722, 0.9389], ["Nb", "2a", 0.6815, 0.2569, 0.5015], ["S", "2a", 0.1736, 0.2915, -0.0099], ["S", "2a", 0.3077, 0.2479, 0.3751], ["S", "2a", 0.4223, 0.2085, 0.782], ["S", "2a", 0.808, 0.2722, 0.3776], ["S", "2a", 0.765, 0.4846, 0.118], ["S", "2a", 0.8312, 0.0017, 0.6318]], "relaxed_in": "r²SCAN", "starting_structure": "a calculated one from the Materials Project", "slab": {"atoms": 84, "thickness_A": 18.7, "surface_cell": {"a": 7.32, "b": 13.06, "gamma": 90.0}}}, "ground_state": {"method": "r²SCAN", "program": "dft", "energy_above_hull_meV_per_atom": 29, "magnetic_order": "none"}, "notes_on_the_results": {"notes": ["As cut, the slab has an electric field inside, from a polar cut or from charge that passes between its sides, and it wasn't relaxed. Another termination of this face needn't have one. Such a field tilts a slab's levels, and makes its energy depend on its thickness. So its figures are unreliable, and none is given as a value.", "The cut breaks 8.4 Ag–S (2.45 to 2.98 Å) bonds per nm², besides 3.1 Ag–Nb (3.03 to 3.15 Å), 2.1 Ag–Ag (2.98 to 3.15 Å) and 2.1 Ag–S (3.33 Å) contacts, for the two new faces together.", "The remaining notes are on the crystal's structure and ground state.", "The crystal's relaxation moved far from the starting structure."], "on_the_method": {"known_error": "None applies, since it gives no value."}}, "run_times": {"this_property": ["The learned potential PET-OMat, first guess at the structure, which DFT may not use (28 atoms): 11 s on 4 vCPUs (AMD EPYC).", "The learned potential PET-OMat, screening and relaxations of candidate slabs, 5 runs (at most 128 atoms): from 3.4 min (1 face) to 19 min (14 faces) on 16 vCPUs, summing to 38 min.", "r²SCAN relaxation in a fixed cell (56 atoms, 6 k-points, cell with vacuum, 6 steps): 61 s on 16 vCPUs (AMD EPYC).", "r²SCAN single point, 15 runs: from 20 s (56 atoms, 6 k-points, cell with vacuum) to 7.1 min (84 atoms, 48 k-points, cell with vacuum) on 16 vCPUs (AMD EPYC), summing to 35 min.", "r²SCAN single point, 5 runs (28 atoms): from 32 s to 44 s (both of those: 24 k-points) on 4 vCPUs (AMD EPYC), summing to 3.3 min.", "r²SCAN single point with band energies, 2 runs (28 atoms, bands at 1 k-point): 27 s (18 k-points) and 31 s (24 k-points) on 4 vCPUs (AMD EPYC).", "HSE06 single point with band energies (28 atoms, 24 k-points, bands at 1 k-point): 66 s on 32 vCPUs (AMD EPYC).", "Together these used 21 vCPU-hours.", "These runs were for 7 cuts of its faces together."]}}